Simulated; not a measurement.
{"formula": "SnGe(PO4)2", "space_group": "C2/m", "property": "Seebeck coefficient against doping and temperature", "of": {"carriers": "holes"}, "method": {"name": "Boltzmann equation at a constant relaxation time, on r²SCAN's bands with spin–orbit coupling", "program": "The DFT code and BoltzTraP2 26.3.1", "known_error": "In our only tests with gaps over 1 eV in r²SCAN, on three oxides and TiCoSb, whose gaps reach 2.2 eV, it fell short of all 14 measured coefficients, typically by a third."}, "notes": ["BoltzTraP2 interpolated the bands from 387 k-points that symmetry leaves distinct, and misses further points near the edges by about 1 meV.", "Each mass is that of one parabolic band with as many holes and the same conductivity or Seebeck coefficient.", "The values without an axis are for grains of all orientations side by side. In so low a symmetry the axes are the conductivity's principal ones, which are found anew at each doping and temperature.", "While one sign of carrier conducts, the coefficient depends on how the relaxation time changes with energy, and not on its length. The second set of values has scattering in proportion to the density of states, which in doped crystals missed measurements by more, nearly always falling short, and sometimes had the wrong sign.", "Doping only moves the Fermi level in the static crystal's bands, which is crude at 10²¹ per cm³. Phonon drag and polarons are left out, and whether the crystal can be so doped or so heated isn't calculated.", "The remaining notes are on the crystal's structure and ground state.", "The gap in r²SCAN is typically 20 to 30% too narrow, by our tests."], "caution": "Some of these results are doubtful; see the notes after them.", "structure": {"cell": {"a": 7.846, "b": 5.111, "c": 7.329, "beta": 93.12}, "sites": [["Sn", "2a", 0, 0, 0], ["Ge", "2c", 0, 0, 0.5], ["P", "4i", 0.3641, 0, 0.707], ["O", "4i", 0.231, 0, 0.5475], ["O", "4i", 0.301, 0, 0.8976], ["O", "8j", 0.0214, 0.2528, 0.3136]], "relaxed_in": "r²SCAN", "starting_structure": "a calculated one from the Open Quantum Materials Database"}, "values": {"net_doping_per_cm3": [1e+18, 1e+19, 1e+20, 1e+21], "seebeck_coefficient_microvolt_per_K": {"300 K": [704, 506, 309, 128], "600 K": [778, 579, 381, 187], "900 K": [809, 610, 412, 214]}, "seebeck_coefficient_with_scattering_by_density_of_states_microvolt_per_K": {"300 K": [654, 457, 264, 101], "600 K": [750, 552, 355, 170], "900 K": [802, 604, 406, 214]}, "seebeck_coefficient_by_axis_microvolt_per_K": {"best conducting": {"300 K": [697, 499, 303, 121], "600 K": [770, 571, 373, 179], "900 K": [802, 604, 405, 207]}, "second": {"300 K": [714, 516, 320, 136], "600 K": [784, 586, 388, 191], "900 K": [812, 613, 415, 215]}, "third": {"300 K": [734, 536, 340, 166], "600 K": [819, 621, 423, 226], "900 K": [844, 646, 447, 247]}}, "conductivity_over_relaxation_time_1e18_per_ohm_m_s": {"300 K": [0.011, 0.11, 1.1, 9.7], "600 K": [0.0091, 0.091, 0.91, 8.5], "900 K": [0.008, 0.079, 0.79, 7.5]}, "conductivity_over_relaxation_time_by_axis_1e18_per_ohm_m_s": {"best conducting": {"300 K": [0.022, 0.22, 2.2, 19], "600 K": [0.017, 0.17, 1.7, 16], "900 K": [0.015, 0.15, 1.4, 14]}, "second": {"300 K": [0.0089, 0.089, 0.88, 8.4], "600 K": [0.0079, 0.079, 0.79, 7.6], "900 K": [0.007, 0.07, 0.7, 6.7]}, "third": {"300 K": [0.0019, 0.019, 0.19, 1.9], "600 K": [0.0021, 0.021, 0.21, 2.2], "900 K": [0.0022, 0.022, 0.22, 2.3]}}, "fermi_level_below_the_valence_band_top_eV": {"300 K": [-0.15, -0.09, -0.03, 0.05], "600 K": [-0.36, -0.24, -0.12, 0.02], "900 K": [-0.58, -0.4, -0.22, -0.02]}, "conductivity_mass_in_electron_masses": {"300 K": [2.6, 2.6, 2.6, 2.9], "600 K": [3.1, 3.1, 3.1, 3.3], "900 K": [3.5, 3.5, 3.6, 3.7]}, "seebeck_mass_in_electron_masses": {"300 K": [5.1, 5.1, 5.1, 4.9], "600 K": [4.5, 4.5, 4.5, 4.3], "900 K": [3.8, 3.8, 3.8, 3.6]}, "highest_power_factor_over_relaxation_time_1e10_W_per_m_K2_s": {"300 K": 17, "600 K": 30, "900 K": 34}, "doping_at_that_power_factor_per_cm3": {"300 K": 7e+20, "600 K": 1e+21, "900 K": 1e+21}, "seebeck_coefficient_at_that_power_factor_microvolt_per_K": {"300 K": 159, "600 K": 187, "900 K": 214}, "gap_of_these_bands_eV": 4.38}, "ground_state": {"method": "r²SCAN", "program": "dft", "energy_above_hull_meV_per_atom": 37, "magnetic_order": "none"}, "notes_on_the_results": {"notes": ["The bands have a gap of 4.38 eV, against a gap of 4.43 eV without spin–orbit coupling.", "Within 0.3 eV of their top, the valence bands have maxima at a point near k = (0.01, 0.46, −0.5) (2 valleys). Here k is in the reciprocal axes of the conventional cell. Valleys with a barrier of under 15 meV between them count as one.", "The highest power factor is sought among the dopings of 10¹⁷ to 10²¹ per cm³ that give the coefficient the carriers' own sign, and leave the Fermi level within 0.5 eV of the gap. At 600 and 900 K it is still rising at one of those limits."]}, "run_times": {"this_property": ["r²SCAN+SOC single point with band energies, 3 runs (12 atoms, 64 k-points): from 12 s (bands at 40 k-points) to 28 s (bands at 305 k-points) on 16 vCPUs (AMD EPYC), summing to 53 s.", "BoltzTraP2, band interpolation and Boltzmann transport (12 atoms, 7 bands, 387 irreducible k-points): 8 s on 4 vCPUs (AMD EPYC).", "BoltzTraP2, band interpolation and search for valleys (12 atoms, 7 bands, 387 irreducible k-points): 4 s on 4 vCPUs (AMD EPYC).", "Together these used 15 vCPU-minutes."]}}